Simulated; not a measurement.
{"material": "amorphous P₀.₈Hf₀.₂O₁.₇₅N₀.₄₄ on GaN", "family": "amorphous insulators on GaN and silicon carbide", "design": {"channel": "GaN", "host": "P", "guest": "Hf", "share": 0.2, "nitrogen": 0.2}, "what": "band alignment of amorphous P₀.₈Hf₀.₂O₁.₇₅N₀.₄₄ on GaN(0001)", "method": "The line-up is the mean of 10 stacks in r²SCAN, and the insulator's edges are the median of 4 vibrating cells in dielectric-dependent PBE0. All were quenched with the learned potential PET-MAD. The channel's edges are HSE06's, with spin–orbit coupling. The code is our DFT code, but for the channel's lattice and spin–orbit shift and the permittivity, which are VASP's. The interfaces are abrupt, with no interlayer. A stack has a gap if r²SCAN gives it over 0.3 eV at its one k-point. The others are averaged in, and the barriers are unsound if they are the majority. The optical permittivity is from r²SCAN in VASP.", "check_against_measurements": {"summary": "Barriers for holes were compared with 18 photoemission values from three groups, mostly of simple oxides on GaN. A change of insulator within one group's values was 0.63 eV off, against 1.03 eV for predicting no change, but among the metal oxides alone it was hardly better than predicting no change. Barriers for electrons failed the same check (1.6 eV off, no better than no change), and oxynitrides, the interface's own dipole and the other properties are unchecked.", "properties": {"barrier for holes": {"bar": "missed, with an error in a change of 0.63 eV, where 0.5 was allowed and predicting no change gives 1.03", "least_change_taken_as_resolved": "0.65 eV"}}, "failed": {"barrier for electrons": "an error in a change of 1.63 eV, against a bar of 0.50 and 1.60 for predicting no change"}}, "known_limit": "Against 12 measured cases on GaN and SiC, ten of this method's conduction edges were within about 0.8 eV, as often high as low. MgO's was about 3 eV too low, and that of an oxide of Al and Ti 1.5 eV too high. So a change in the barrier for electrons between insulators was no better than predicting none.", "caveats": ["By our own rule, a cell is partly crystallised if its cations' strongest Bragg peak is over half a perfect crystal's. Glassy ones have 0.15 to 0.4 of it, and some lie between.", "The hybrid's gaps of these glasses can miss those of real films by about 2 eV either way. Silica's is 9.9 eV against a measured 8.9 (Afanas'ev and Stesmans, 2000), and MgO's barriers on GaN are 2.3 eV for holes and 0.1 for electrons, against a measured 1.2 and 2.8 (Supardan and colleagues, 2019)."], "percent_of_stacks_with_a_gap": 10.0, "channel_gap_ev": 3.154, "values": {"electron_barrier_ev": null, "hole_barrier_ev": null, "insulator_gap_ev": 7.769, "density_g_cm3": 3.095, "optical_permittivity": 2.506}, "standard_errors_of_sampling": {"electron_barrier_ev": 0.208, "hole_barrier_ev": 0.347, "insulator_gap_ev": 0.273, "density_g_cm3": 0.088, "optical_permittivity": 0.063}, "partly_crystallised_but_counted_with_the_rest": {"stacks": "0 of 10", "cells_of_the_glass": "0 of 4"}, "definitions": "The barrier for holes is the channel's valence edge less the insulator's, and that for electrons is the insulator's conduction edge less the channel's. By our own rule, the glass's valence edge passes over one filled level for every 20 anions, which in oxides usually puts it 0.2 to 0.7 eV under the highest, and with nitrogen can put it further. Its conduction edge passes over up to as many empty levels that are spread over fewer than ten atoms.", "notes_on_the_results": {"why_null": "Most of this design's stacks have no gap, so charge can cross their interfaces and pin the line-up. The mean barriers are left null, as are those of each stack with no gap."}, "run_times": ["r²SCAN and HSE06 on the channel's crystal in our DFT code (4 atoms): 11 s on 16 vCPUs (Intel Xeon).", "melt, quench and vibrations of the glass with PET-MAD, 6 runs (111 atoms): 1,717 to 2,786 s each on 4 vCPUs (AMD EPYC).", "r²SCAN relaxation of the glass in our DFT code, 4 runs (111 atoms): 376 to 580 s each on 16 vCPUs (AMD EPYC).", "levels of the glass in our DFT code, once with HSE06 and twice with dielectric-dependent PBE0, 4 runs (111 atoms): 298 to 375 s each on 16 vCPUs (AMD EPYC, Intel Xeon).", "r²SCAN relaxation of the glass in our DFT code, with no result, 2 runs: 558 to 807 s each on 16 vCPUs (AMD EPYC).", "melt and quench of the insulator on the channel with PET-MAD, 10 runs (291 atoms): 1,017 to 2,329 s each on 16 vCPUs (AMD EPYC).", "r²SCAN relaxation of the stack in our DFT code, 10 runs (381 atoms): 634 to 2,368 s each on 16 vCPUs (Intel Xeon)."]}